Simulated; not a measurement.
{"material": "amorphous Nb₀.₈Ho₀.₂O₂.₃ on GaN", "family": "amorphous insulators on GaN and silicon carbide", "design": {"channel": "GaN", "host": "Nb", "guest": "Ho", "share": 0.2, "nitrogen": 0}, "what": "band alignment of amorphous Nb₀.₈Ho₀.₂O₂.₃ on GaN(0001)", "method": "The line-up is the mean of 10 stacks in r²SCAN, and the insulator's edges are the median of 6 vibrating cells in dielectric-dependent PBE0. All were quenched with the learned potential PET-MAD. The channel's edges are HSE06's, with spin–orbit coupling. The code is our DFT code, but for the channel's lattice and spin–orbit shift and the permittivity, which are VASP's. The interfaces are abrupt, with no interlayer. A stack has a gap if r²SCAN gives it over 0.3 eV at its one k-point. The others are averaged in, and the barriers are unsound if they are the majority. The optical permittivity is from r²SCAN in VASP.", "check_against_measurements": {"summary": "Barriers for holes were compared with 18 photoemission values from three groups, mostly of simple oxides on GaN. A change of insulator within one group's values was 0.63 eV off, against 1.03 eV for predicting no change, but among the metal oxides alone it was hardly better than predicting no change. Barriers for electrons failed the same check (1.6 eV off, no better than no change), and oxynitrides, the interface's own dipole and the other properties are unchecked.", "properties": {"barrier for holes": {"bar": "missed, with an error in a change of 0.63 eV, where 0.5 was allowed and predicting no change gives 1.03", "least_change_taken_as_resolved": "0.65 eV"}}, "failed": {"barrier for electrons": "an error in a change of 1.63 eV, against a bar of 0.50 and 1.60 for predicting no change"}}, "known_limit": "Against 12 measured cases on GaN and SiC, ten of this method's conduction edges were within about 0.8 eV, as often high as low. MgO's was about 3 eV too low, and that of an oxide of Al and Ti 1.5 eV too high. So a change in the barrier for electrons between insulators was no better than predicting none. Where our DFT code holds a lanthanide's 4f shell in the core, it uses pslibrary's PAW files with an added f projector. That projector was set by agreement with VASP, so a repeat in VASP isn't wholly independent.", "caveats": ["The learned potential treated Ho as Y. DFT has Ho with its 4f shell in the core, so the edges leave out any 4f levels.", "By our own rule, a cell is partly crystallised if its cations' strongest Bragg peak is over half a perfect crystal's. Glassy ones have 0.15 to 0.4 of it, and some lie between.", "The hybrid's gaps of these glasses can miss those of real films by about 2 eV either way. Silica's is 9.9 eV against a measured 8.9 (Afanas'ev and Stesmans, 2000), and MgO's barriers on GaN are 2.3 eV for holes and 0.1 for electrons, against a measured 1.2 and 2.8 (Supardan and colleagues, 2019)."], "percent_of_stacks_with_a_gap": 100.0, "channel_gap_ev": 3.154, "values": {"electron_barrier_ev": 1.054, "hole_barrier_ev": 1.103, "insulator_gap_ev": 5.311}, "standard_errors_of_sampling": {"electron_barrier_ev": 0.098, "hole_barrier_ev": 0.106, "insulator_gap_ev": 0.136}, "partly_crystallised_but_counted_with_the_rest": {"stacks": "0 of 10", "cells_of_the_glass": "0 of 6"}, "definitions": "The barrier for holes is the channel's valence edge less the insulator's, and that for electrons is the insulator's conduction edge less the channel's. By our own rule, the glass's valence edge passes over one filled level for every 20 anions, which in oxides usually puts it 0.2 to 0.7 eV under the highest, and with nitrogen can put it further. Its conduction edge passes over up to as many empty levels that are spread over fewer than ten atoms.", "run_times": ["r²SCAN and HSE06 on the channel's crystal in our DFT code (4 atoms): 11 s on 16 vCPUs (Intel Xeon).", "melt, quench and vibrations of the glass with PET-MAD, 6 runs (99 atoms): 928 to 1,948 s each on 4 vCPUs (AMD EPYC, Intel Xeon).", "r²SCAN relaxation of the glass in our DFT code, 6 runs (99 atoms): 305 to 1,123 s each on 16 vCPUs (Intel Xeon).", "levels of the glass in our DFT code, once with HSE06 and twice with dielectric-dependent PBE0, 6 runs (99 atoms): 369 to 822 s each on 16 vCPUs (Intel Xeon).", "melt and quench of the insulator on the channel with PET-MAD, 10 runs (276 atoms): 977 to 2,527 s each on 16 vCPUs (AMD EPYC).", "r²SCAN relaxation of the stack in our DFT code, 10 runs (366 atoms): 427 to 1,225 s each on 16 vCPUs (AMD EPYC, Intel Xeon)."]}